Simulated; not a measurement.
{"formula": "TiMnPt2", "space_group": "Pmmm", "property": "relaxed structure and formation energy", "method": {"name": "r²SCAN", "program": "our DFT code", "known_error": "On magnetic metals in our tests, it missed measured formation enthalpies by 0.08 eV per atom and volumes by 2% on average. Its competing phases and elements may have used any of our builds. Put on one zero, their energies agreed within 0.13 meV per atom in nine of ten, but about one magnetic run in fifty ended in another state."}, "notes": ["A learned potential took the relaxation's first steps, and DFT finished it. No distortion of lower symmetry was looked for, except any that an order of spins or orbitals brings, so the crystal may be unstable against one.", "The values with spin–orbit coupling rest on a further run, with no atom moved and the spins started along c. All the others leave it out. In our tests on six compounds, our DFT code and VASP differed by 0.01 eV per atom on average in the coupling's effect on the formation energy.", "The hull is built from a list of measured and predicted phases of these elements, in the same method. Most of those were relaxed by a learned potential and then loosely by DFT, which in a few left the potential's cell as it was.", "In our tests the cohesive energies of 22 transition metals missed by 0.4 eV per atom on average, and a compound carries its elements' errors in proportion.", "The states at the Fermi level are averaged over about 0.1 eV.", "The formation energy is relative to ω-Ti (lower in r²SCAN than its usual form), antiferromagnetic δ-Mn (lower in r²SCAN than its usual form) and fcc Pt.", "r²SCAN can give a metal moments that are too large, or that the real one lacks, and can choose the wrong order."], "caution": "Some of these results are doubtful; see the notes after them.", "structure": {"cell": {"a": 2.819, "b": 3.745, "c": 5.664}, "sites": [["Ti", "1a", 0, 0, 0], ["Mn", "1c", 0, 0, 0.5], ["Pt", "2t", 0.5, 0.5, 0.2531]], "relaxed_in": "r²SCAN", "before_relaxation": {"source": "a calculated one from the Alexandria database", "space_group": "P4/mmm", "cell": {"a": 3.324, "c": 5.578}, "sites": [["Ti", "1a", 0, 0, 0], ["Mn", "1b", 0, 0, 0.5], ["Pt", "2h", 0.5, 0.5, 0.25]]}}, "values": {"formation_energy_eV_per_atom": -0.869, "energy_above_hull_meV_per_atom": 14, "cohesive_energy_eV_per_atom": 5.69, "band_gap_eV": 0.0, "states_at_fermi_level_per_eV_per_atom": 0.65, "unenhanced_sommerfeld_coefficient_mJ_per_K2_per_mol_of_atoms": 1.52, "density_g_per_cm3": 13.69, "volume_Å3_per_atom": 14.95, "magnetic_order": "antiferromagnetic", "kind_of_order_is_decided_in_this_method": true, "net_moment_μB_per_formula_unit": 0.0, "formation_energy_with_spin_orbit_eV_per_atom": -0.854, "band_gap_with_spin_orbit_eV": 0.0, "states_at_fermi_level_with_spin_orbit_per_eV_per_atom": 0.66, "dimensions_of_bonding": 3, "is_polar": false, "nearest_neighbours_Å": {"Mn–Pt": 2.73, "Ti–Pt": 2.75}, "neighbours": {"Ti": "8 Pt at 2.75 Å, 2 Ti at 2.82 Å and 2 Mn at 2.83 Å [cuboctahedron]", "Mn": "8 Pt at 2.73 Å, 2 Mn at 2.82 Å and 2 Ti at 2.83 Å [cuboctahedron]", "Pt": "4 Mn at 2.73 Å, 4 Ti at 2.75 Å and 4 Pt (1 at 2.80, 2 at 2.82 and 1 at 2.87 Å) [cuboctahedron]"}, "lowest_mixture_of_other_formulas": [{"formula": "MnPt", "space_group": "P4/mmm", "share_of_atoms": 0.5, "formation_energy_eV_per_atom": -0.76, "structure_is_from": "the Materials Project"}, {"formula": "TiPt", "space_group": "P2_1/m", "share_of_atoms": 0.5, "formation_energy_eV_per_atom": -1.005, "structure_is_by_analogy": true}], "energy_above_that_mixture_meV_per_atom": 14}, "notes_on_the_results": {"notes": ["The crystal's relaxation began in space group P4/mmm with 4 atoms in the primitive cell, and didn't keep that symmetry.", "Another structure of this formula, one from OQMD in space group P4/mmm, lies 4 meV per atom above the crystal, which counts as a tie, and has nearly the same volume.", "Against the structure on which the magnetic orders were first compared, the lowest one's relaxation strains the crystal by up to 15.8%."]}, "run_times": {"relaxation_and_ground_state": ["The learned potential PET-OMat, first guess at the structure, which DFT may not use (4 atoms): 8 s on 4 vCPUs (Intel Xeon).", "Our DFT code, r²SCAN single point, 8 runs (spin-polarised): from 7 s (4 atoms, 150 k-points) to 18 s (8 atoms, 256 k-points, light settings) on 4 vCPUs (Intel Xeon), summing to 1.7 min.", "Our DFT code, r²SCAN single point, 3 runs (spin-polarised): from 11 s (16 atoms, 128 k-points, light settings) to 24 s (8 atoms, 1,600 k-points) on 16 vCPUs (Intel Xeon), summing to 58 s.", "Our DFT code, r²SCAN relaxation (4 atoms, 640 k-points, spin-polarised, 6 steps): 18 s on 4 vCPUs (Intel Xeon).", "Our DFT code, r²SCAN relaxation, 5 runs (spin-polarised): from 8 s (8 atoms, 300 k-points, 6 steps) to 50 s (8 atoms, 1,600 k-points, 4 steps) on 16 vCPUs, summing to 1.7 min.", "Our DFT code, r²SCAN single point with band energies (8 atoms, 1,600 k-points, bands at 330 k-points, spin-polarised): 27 s on 16 vCPUs (Intel Xeon).", "Our DFT code, r²SCAN single point with density of states (8 atoms, 180 k-points, 1,440-point k-mesh for the density of states, spin-polarised): 9 s on 16 vCPUs (Intel Xeon).", "Our DFT code, r²SCAN+SOC single point with density of states (8 atoms, 180 k-points, 1,440-point k-mesh for the density of states): 51 s on 16 vCPUs (Intel Xeon).", "Together these used 74 vCPU-minutes."]}}